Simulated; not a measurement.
{"formula": "Cu2MnO4", "space_group": "Fdd2", "property": "a calculation that gave no result", "of": {"calculation": "magnetocrystalline anisotropy", "settings": {"functional": "r2SCAN", "self-consistent": false}}, "method": {"name": "magnetocrystalline anisotropy, for the crystal as relaxed in r²SCAN+U (U = 3 eV on Cu and 1.7 eV on Mn)", "program": "dft"}, "notes": ["The remaining notes are on the crystal's structure and ground state.", "In our tests on ten oxides and oxychlorides of divalent Cu, the gap in r²SCAN with a U missed measured ones by 0.4 eV on average, and was from 1.0 too narrow to 0.4 too wide.", "r²SCAN+U can choose the wrong magnetic order, or give one to a crystal that really has none.", "Where Cu is beyond divalent, the gap and the moments can be false: r²SCAN with a U gave both to LaCuO₃, whose films are paramagnetic metals (Wang et al., arXiv:2504.07369, 2025).", "With a U, an order of the d orbitals can distort a crystal far more than it really does."], "structure": {"cell": {"a": 6.186, "b": 9.068, "c": 11.071}, "sites": [["Cu", "8a", 0, 0, 0], ["Cu", "8a", 0, 0, 0.2487], ["Mn", "8a", 0, 0, 0.6227], ["O", "16b", 0.0428, 0.2113, 0.996], ["O", "16b", 0.0475, 0.3003, 0.7517]], "relaxed_in": "r²SCAN+U (U = 3 eV on Cu and 1.7 eV on Mn)", "starting_structure": "a calculated one from the Open Quantum Materials Database"}, "ground_state": {"method": "r²SCAN+U", "program": "dft", "energy_above_hull_meV_per_atom": 210, "magnetic_order": "antiferromagnetic", "kind_of_order_is_decided_in_this_method": false}, "notes_on_the_results": {"notes": ["The anisotropy is not settled, since the spins' response to spin–orbit coupling comes out unstable. An unstable response may be the method's fault, or the calculated collinear order may be no minimum.", "The remaining notes are on the crystal's structure and ground state.", "The crystal's relaxation began in space group Fddd with 14 atoms in the primitive cell, and didn't keep that symmetry.", "Against the structure on which the magnetic orders were first compared, the lowest one's relaxation shifts atoms by up to 0.07 Å."]}, "run_times": {"this_calculation": ["r²SCAN single point with force-theorem magnetic anisotropy, stopped by an error, 3 runs (14 atoms, 5×5×5 k-mesh, spin-polarised): 40 to 89 s each on 16 vCPUs (AMD EPYC), summing to 3.1 min."]}}